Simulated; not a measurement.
{"formula": "YCo4Si", "space_group": "P-6m2", "property": "relaxed structure and formation energy", "method": {"name": "r²SCAN", "program": "dft", "known_error": "On magnetic metals in our tests, it missed measured formation enthalpies by 0.08 eV per atom and volumes by 2% on average. Its competing phases and elements may have used any of our builds. Put on one zero, their energies agreed within 0.13 meV per atom in nine of ten, but about one magnetic run in fifty ended in another state."}, "notes": ["A learned potential took the relaxation's first steps, and DFT finished it. No distortion of lower symmetry was looked for, except any that an order of spins or orbitals brings, so the crystal may be unstable against one.", "The hull is built from a list of measured and predicted phases of these elements, in the same method. Most of those were relaxed by a learned potential and then loosely by DFT, which in a few left the potential's cell as it was.", "In our tests the cohesive energies of 22 transition metals missed by 0.4 eV per atom on average, and a compound carries its elements' errors in proportion.", "The states at the Fermi level are averaged over about 0.1 eV.", "A label such as Co1 counts that element's sites, in the structure's order.", "The formation energy is relative to hcp Y (ferromagnetic in r²SCAN, unlike the real metal; the moments lower that metal by about 40 meV per Y atom), ferromagnetic fcc Co (lower in r²SCAN than its usual form) and diamond Si.", "The relaxed crystal is itself among the listed phases, one from the Materials Project.", "r²SCAN puts the magnetic metals Cr, Fe and Co too low in energy beside many of their compounds, so one that has been made can seem unstable, most of all where that element is among its competing phases. In our tests, the formation energies of CoSb, Co₂P, Zr₂Co, HfCo₂, FeGe, FeSi and Cr₃Si lay about 0.1 to 0.2 eV per atom above measured ones, but those of Pt's alloys with Cr or Fe (CrPt₃, FePt, FePt₃ and Fe₃Pt) lay about as far below.", "r²SCAN can give a metal moments that are too large, or that the real one lacks, and can choose the wrong order."], "structure": {"cell": {"a": 5.037, "c": 3.767}, "sites": [["Y", "1a", 0, 0, 0], ["Co", "1c", "1/3", "2/3", 0], ["Co", "3k", 0.5002, 0.4998, 0.5], ["Si", "1e", "2/3", "1/3", 0]], "relaxed_in": "r²SCAN", "before_relaxation": {"source": "a calculated one from the Materials Project", "space_group": "P-6m2", "cell": {"a": 5.076, "c": 3.719}, "sites": [["Y", "1a", 0, 0, 0], ["Co", "1c", "1/3", "2/3", 0], ["Co", "3k", 0.5, 0.5, 0.5], ["Si", "1e", "2/3", "1/3", 0]]}}, "values": {"formation_energy_eV_per_atom": -0.283, "energy_above_hull_meV_per_atom": 84, "cohesive_energy_eV_per_atom": 4.9, "band_gap_eV": 0.0, "states_at_fermi_level_per_eV_per_atom": 0.58, "unenhanced_sommerfeld_coefficient_mJ_per_K2_per_mol_of_atoms": 1.37, "density_g_per_cm3": 7.08, "volume_Å3_per_atom": 13.8, "magnetic_order": "ferromagnetic", "kind_of_order_is_decided_in_this_method": true, "net_moment_μB_per_formula_unit": 5.57, "dimensions_of_bonding": 3, "is_polar": false, "nearest_neighbours_Å": {"Co–Co": 2.38, "Co–Si": 2.38, "Y–Co": 2.91}, "neighbours": {"Y": "15 Co (3 at 2.91 and 12 at 3.14 Å), 3 Si at 2.91 Å and 2 Y at 3.77 Å", "Co1": "6 Co at 2.38 Å, 3 Y at 2.91 Å and 3 Si at 2.91 Å", "Co2": "2 Si at 2.38 Å, 6 Co (2 at 2.38, 2 at 2.51 and 2 at 2.52 Å) and 4 Y at 3.14 Å", "Si": "9 Co (6 at 2.38 and 3 at 2.91 Å) and 3 Y at 2.91 Å"}, "shortest_distances_of_other_pairs_Å": {"Si–Si": 3.77}, "lowest_mixture_of_other_formulas": [{"formula": "YCo2Si2", "space_group": "I4/mmm", "share_of_atoms": 0.417, "formation_energy_eV_per_atom": -0.76, "structure_is_from": "the Materials Project"}, {"formula": "YCo11", "space_group": "I4_1/amd", "share_of_atoms": 0.4, "formation_energy_eV_per_atom": -0.06, "structure_is_from": "our own calculations"}, {"formula": "Y3Co8", "space_group": "Im-3m", "share_of_atoms": 0.183, "formation_energy_eV_per_atom": -0.14, "structure_is_by_analogy": true}], "energy_above_that_mixture_meV_per_atom": 84}, "measured": ["Measured on YCo4Si (alloy, P6/mmm): saturation moment per atom 0.4491 μB (5 K, SQUID saturation magnetisation).", "Measured on YCo4Si (hexagonal CaCu5-type, P6/mmm): saturation moment per atom 0.4483 μB (powder, 5 K, SQUID magnetisation)."], "notes_on_the_results": {"notes": ["Another structure of this formula, one built by analogy with a form of YNi₄Si, in space group Cmmm, lies 3 meV per atom above the crystal, which counts as a tie, and has nearly the same volume."]}, "run_times": {"relaxation_and_ground_state": ["The learned potential PET-OMat, first guess at the structure, which DFT may not use (6 atoms): 15 s on 4 vCPUs (AMD EPYC).", "r²SCAN single point, 7 runs (6 atoms): from 7 s (704 k-points, light settings) to 36 s (704 k-points, spin-polarised, light settings) on 4 vCPUs, summing to 2.2 min.", "r²SCAN single point, 7 runs (12 atoms, spin-polarised): from 7 s (384 k-points, light settings) to 20 s (504 k-points) on 16 vCPUs (AMD EPYC), summing to 1.8 min.", "r²SCAN relaxation, 5 runs (spin-polarised): from 6 s (6 atoms, 640 k-points, 5 steps) to 42 s (12 atoms, 320 k-points, 6 steps) on 16 vCPUs (AMD EPYC), summing to 1.7 min.", "r²SCAN single point (6 atoms, 704 k-points, spin-polarised, light settings): 2.1 min on 4 vCPUs (AMD EPYC).", "r²SCAN single point with band energies (6 atoms, 1,300 k-points, bands at 213 k-points, spin-polarised): 21 s on 16 vCPUs (AMD EPYC).", "Together these used 79 vCPU-minutes."]}}